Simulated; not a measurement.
{"formula": "YPd5Ga7", "space_group": "Imm2", "property": "plasma frequency and Fermi velocity", "method": {"name": "r²SCAN", "program": "The DFT code and BoltzTraP2 26.3.1", "known_error": "In our tests on 28 metals, its plasma frequencies missed the measured ones by 13% in the median and were mostly too high, most of all in the magnets Fe and FeSn, at 1.7 and 2.6 times the measured."}, "notes": ["BoltzTraP2 interpolated the bands from 9428 irreducible k-points. The sums over the Fermi surface are at 300 K, without spin–orbit coupling. The plasma frequency is Drude's, unscreened. All electrons are taken to have one mean free path λ, which isn't calculated. Correlations that make electrons heavier are left out."], "structure": {"cell": {"a": 5.466, "b": 9.098, "c": 8.53}, "sites": [["Y", "2a", 0, 0, 0], ["Pd", "2b", 0, 0.5, 0.2689], ["Pd", "8e", 0.2488, 0.2702, 0.7482], ["Ga", "2a", 0, 0, 0.365], ["Ga", "2a", 0, 0, 0.6556], ["Ga", "2b", 0, 0.5, 0.7398], ["Ga", "4d", 0, 0.3075, 0.4885], ["Ga", "4d", 0, 0.3443, 0.0152]], "relaxed_in": "r²SCAN", "starting_structure": "a calculated one from the Alexandria database"}, "values": {"plasma_frequency_eV": 3.21, "rms_fermi_velocity_1e5_m_per_s": 4.45, "resistivity_times_mean_free_path_1e-16_ohm_m2": 23.8, "lowest_plasma_frequency_eV": 2.38, "highest_plasma_frequency_eV": 4.26, "resistivity_times_mean_free_path_along_best_axis_1e-16_ohm_m2": 15.9, "resistivity_times_mean_free_path_along_worst_axis_1e-16_ohm_m2": 35.1}, "ground_state": {"method": "r²SCAN", "program": "dft", "energy_above_hull_meV_per_atom": 81, "magnetic_order": "none"}, "notes_on_the_results": {"notes": ["The plasma frequency is 4.26 eV along c, 2.66 along a and 2.38 along b, with a root mean square of 3.21. On their own k-mesh, these sums have 0.32 states per eV and atom at the Fermi level.", "The resistivity times λ is 15.9 × 10⁻¹⁶ Ω m² along c, 29.0 along a and 35.1 along b, with a harmonic mean of 23.8."]}, "run_times": {"this_property": ["r²SCAN single point with band energies, 20 runs (13 atoms, 256 k-points): from 12 s (bands at 71 k-points) to 2.2 min (bands at 1,179 k-points) on 16 vCPUs, summing to 21 min.", "BoltzTraP2, band interpolation and Boltzmann transport, 5 runs (13 atoms, 6 bands): from 4 s (71 irreducible k-points) to 61 s (3,084 irreducible k-points) on 4 vCPUs (AMD EPYC), summing to 83 s.", "BoltzTraP2, band interpolation and Boltzmann transport (13 atoms, 6 bands, 9,428 irreducible k-points): 4.6 min on 32 vCPUs (AMD EPYC).", "Together these used 8.1 vCPU-hours."]}}